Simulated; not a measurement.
{"material": "amorphous SiO₂/largely crystalline HfO₂ with an oxide layer of 75% Th and 25% Al", "family": "dipole layers between amorphous silica and largely crystalline hafnia", "design": {"dopant": "Th", "codopant": "Al", "share": 25}, "added_cations_1e14_per_cm2": {"Al": 1.81, "Th": 5.44}, "method": "Learned potentials made this structure. NEP89 quenched the two films, and PET-MAD relaxed them, and then, with every mass set to 25 u, melted the middle of the stack at 5000 K, held it at 3200 K for 4.5 ps, cooled it to 1400 K in 9 ps and then to 100 K, and relaxed it. r²SCAN at 500 eV (PAW, Γ point, dipole correction) then relaxed it for up to 12 steps, towards 0.12 eV/Å. Atoms tagged 0 stayed where the potentials put them, and those tagged 2 moved as one body. The undoped stacks' and crystalline oxides' values were calculated beforehand in the DFT code, with the same PAW files. A threshold shift is the vacuum step of a blank, which is the same stack with a layer of HfO₂, less this stack's.", "check_against_measurements": "This method missed its check: for six elements, differences between mean shifts were 0.32 V off, where 0.25 was allowed and predicting no change gives 0.44. That supports a large change's direction, and not its size. The other quantities are unchecked. Measured with Al alone, in other stacks: +40 mV for each 10¹⁴/cm² (Suarez-Segovia et al., IEEE Electron Device Letters), and +0.12 V for 0.56 nm of its oxide (Zheng et al., IEEE Transactions on Electron Devices, 2022). No measured shift was compared for Th.", "limits": "There is no silicon channel, gate metal or fixed charge, and the layer was put at the interface by hand. The potentials have no explicit long-range electrostatics. PET-MAD's energies favour large dipoles more than r²SCAN's do, so it probably exaggerates differences between layers. The slab's free faces can set its gap. The melt's height is fixed by an assumed volume for each oxide, which the added thickness mostly repeats.", "note": "This is one small glass. Its step scatters from glass to glass by 0.6 to 1.2 V, depending on the layer, so only the mean of many is a prediction. A state's shares are as the DFT code divides it among the atoms, and another division would give other shares.", "zero_of_the_shifts": "The blank only adds HfO₂ to HfO₂, which should shift nothing, yet its vacuum step lies 0.26 ± 0.05 V from that of the stack with no layer, for an unknown cause. So the zero of these shifts is unsure by about that much, and those from the blank were mostly more negative than the measured ones. This layer's mean shift is negative from the blank and positive from the stack with no layer, so the calculation doesn't show which way it moves a threshold.", "threshold_shift_of_all_cells_V": {"mean": -0.252, "standard_error": 0.064, "cells": 127, "mean_from_the_stack_with_no_layer": 0.019}, "r2SCAN": {"vacuum_step_hafnia_less_silica_eV": -1.524, "slab_gap_eV": 4.339, "highest_filled_state_shares": {"O": 0.91, "Si": 0.01, "Hf": 0.02, "Th": 0.05, "Al": 0.0}, "lowest_empty_state_shares": {"O": 0.39, "Si": 0.0, "Hf": 0.58, "Th": 0.03, "Al": 0.0}, "threshold_shift_V": 0.234, "largest_force_left_eV_per_angstrom": 0.119, "dopants": {"Al": {"effective_coordination_number": 4.33, "oxygen_bond_angstrom": 1.796, "share_of_its_oxygens_on_Si": 0.22, "share_of_its_oxygens_on_Hf": 0.78}, "Th": {"effective_coordination_number": 5.71, "oxygen_bond_angstrom": 2.347, "share_of_its_oxygens_on_Si": 0.41, "share_of_its_oxygens_on_Hf": 0.59}}, "Si_O_Si_bridges": 40, "oxygens_on_one_Si": 16, "O_O_bonds": 0}, "structure_from_the_learned_potentials": {"cell_angstrom": [10.5, 10.5, 29.0], "elements": "O Si O Si O O O Si Si Si Si O O O O O O O Si O O O O O O O O Si Si O O O Si Si Si Si O O O O O Si O Si Si O O Si O O O Si Si Si O O Si O O O O O O O O O O Si Si O O Si O O O Hf Hf O O O O Hf Hf O O Hf O O O Hf Hf O Hf O O O O O O Hf Hf Hf O Hf Hf O O O O O O O O O Hf Hf Hf O O O O Hf Hf O O O Hf O O Hf O Hf Hf O Hf O O O O Hf O O O O Th O O Th O Th Th O Al O O O O O O O Th O O Th Al O O", "tags": "00011100100010000111001100100010110000110000111000011111110011111011111012211122112222122111112111222211121111111112222122222211112121212212222211111111111111111111111", "positions_angstrom": [[5.39, 8.342, 5.94], [2.246, 3.444, 6.024], [2.34, 6.485, 8.008], [2.322, 8.792, 11.616], [9.208, 5.099, 10.85], [3.578, 8.74, 17.226], [1.194, 2.421, 5.306], [0.856, 8.887, 6.522], [7.995, 4.289, 10.132], [4.861, 2.137, 6.638], [2.404, 6.354, 6.379], [0.125, 1.775, 7.631], [9.726, 9.002, 10.271], [1.341, 10.381, 6.085], [5.27, 7.155, 8.256], [6.27, 3.005, 6.65], [5.158, 4.375, 8.499], [0.046, 0.834, 11.647], [1.526, 1.139, 11.208], [5.87, 9.218, 13.332], [3.773, 2.955, 5.731], [7.704, 4.504, 8.534], [3.359, 6.689, 14.915], [7.022, 4.907, 13.772], [3.962, 6.274, 6.01], [1.108, 8.76, 8.12], [2.481, 7.94, 10.251], [6.443, 4.4, 7.503], [5.823, 9.786, 6.554], [7.312, 9.922, 5.965], [7.65, 0.069, 10.442], [1.628, 7.661, 5.784], [6.832, 5.822, 12.379], [7.17, 1.599, 10.81], [0.986, 2.712, 8.611], [5.941, 8.342, 9.111], [6.418, 5.698, 6.511], [5.719, 9.681, 8.182], [3.648, 3.67, 10.514], [1.026, 8.496, 12.513], [4.353, 1.982, 8.19], [0.433, 1.247, 6.128], [5.031, 0.62, 6.08], [8.786, 10.09, 6.518], [10.203, 1.737, 15.012], [5.389, 8.554, 10.621], [3.014, 4.286, 13.299], [1.553, 7.498, 9.022], [9.752, 8.802, 6.254], [9.444, 0.815, 5.666], [1.853, 4.984, 5.689], [2.639, 3.813, 11.799], [0.214, 5.126, 10.295], [5.205, 8.243, 12.219], [2.477, 10.345, 11.21], [2.242, 2.253, 12.215], [6.455, 0.223, 17.219], [5.773, 2.185, 10.225], [0.121, 3.906, 9.259], [8.699, 10.322, 8.133], [7.542, 8.169, 9.212], [5.416, 6.627, 12.406], [6.778, 4.872, 11.058], [0.387, 6.569, 9.636], [1.667, 1.84, 9.76], [2.088, 3.343, 7.623], [1.372, 4.774, 11.385], [8.46, 9.495, 9.466], [4.682, 3.063, 9.388], [8.256, 2.703, 10.336], [9.246, 8.369, 14.341], [5.295, 6.881, 6.654], [1.19, 7.609, 16.077], [7.708, 0.553, 23.69], [7.38, 9.303, 21.876], [8.004, 6.906, 14.743], [2.948, 2.312, 14.494], [0.479, 0.647, 20.033], [10.149, 0.558, 23.639], [4.852, 9.31, 21.68], [1.06, 9.433, 18.038], [10.151, 5.858, 19.573], [1.018, 4.053, 22.165], [2.457, 4.052, 23.691], [4.898, 7.558, 23.638], [8.854, 5.803, 23.265], [10.47, 1.128, 16.519], [7.708, 4.053, 23.694], [2.131, 2.303, 21.877], [4.731, 9.309, 19.556], [7.516, 7.524, 18.451], [6.043, 5.945, 17.991], [7.445, 3.742, 18.306], [3.543, 7.609, 19.617], [2.458, 0.552, 23.691], [1.044, 2.47, 18.323], [4.04, 0.752, 13.783], [5.816, 0.522, 20.152], [7.38, 2.305, 21.878], [3.603, 5.803, 23.266], [3.604, 9.302, 23.265], [6.268, 4.055, 22.166], [2.531, 4.18, 16.048], [4.692, 5.886, 19.501], [10.204, 9.278, 19.623], [2.13, 9.303, 21.877], [8.479, 5.446, 18.61], [6.066, 7.557, 20.034], [8.408, 7.54, 16.657], [6.095, 3.858, 19.838], [8.756, 2.475, 14.742], [3.526, 2.42, 17.822], [10.049, 0.308, 14.232], [6.081, 7.054, 15.296], [4.741, 2.144, 19.471], [1.017, 0.553, 22.166], [8.854, 2.304, 23.267], [10.149, 4.059, 23.635], [10.103, 2.31, 21.681], [0.922, 5.719, 17.97], [7.709, 7.553, 23.69], [1.018, 7.554, 22.163], [8.853, 9.303, 23.266], [2.458, 7.552, 23.689], [10.102, 9.312, 21.679], [10.102, 5.812, 21.68], [2.031, 0.852, 17.741], [3.428, 0.342, 19.231], [8.784, 9.535, 18.342], [2.137, 7.536, 17.995], [2.13, 5.802, 21.877], [2.27, 4.071, 18.2], [6.268, 7.553, 22.165], [2.512, 0.68, 15.806], [6.267, 0.553, 22.164], [6.256, 1.71, 17.944], [7.381, 5.802, 21.879], [10.149, 7.558, 23.636], [3.573, 4.114, 19.731], [3.603, 2.302, 23.267], [4.853, 2.309, 21.683], [4.898, 4.057, 23.638], [4.899, 0.555, 23.637], [4.852, 5.812, 21.681], [1.397, 5.682, 14.891], [8.931, 7.555, 19.853], [3.485, 5.843, 17.772], [9.782, 9.454, 16.251], [7.929, 6.991, 12.622], [6.199, 1.218, 14.329], [4.954, 5.276, 15.835], [4.83, 2.973, 14.955], [8.215, 4.088, 14.909], [5.233, 0.073, 16.108], [0.917, 7.556, 19.884], [3.596, 8.427, 12.573], [0.65, 4.087, 20.074], [9.41, 5.382, 14.936], [6.238, 9.348, 18.118], [8.862, 2.689, 19.014], [9.5, 9.508, 12.404], [7.147, 4.078, 16.309], [0.885, 2.742, 14.567], [3.775, 9.14, 15.087], [10.397, 2.375, 19.757], [7.673, 0.218, 16.145], [7.116, 1.521, 12.408]]}, "structure_after_r2SCAN": {"cell_angstrom": [10.5, 10.5, 29.0], "elements": "O Si O Si O O O Si Si Si Si O O O O O O O Si O O O O O O O O Si Si O O O Si Si Si Si O O O O O Si O Si Si O O Si O O O Si Si Si O O Si O O O O O O O O O O Si Si O O Si O O O Hf Hf O O O O Hf Hf O O Hf O O O Hf Hf O Hf O O O O O O Hf Hf Hf O Hf Hf O O O O O O O O O Hf Hf Hf O O O O Hf Hf O O O Hf O O Hf O Hf Hf O Hf O O O O Hf O O O O Th O O Th O Th Th O Al O O O O O O O Th O O Th Al O O", "tags": "00011100100010000111001100100010110000110000111000011111110011111011111012211122112222122111112111222211121111111112222122222211112121212212222211111111111111111111111", "positions_angstrom": [[5.39, 8.342, 5.94], [2.246, 3.444, 6.024], [2.34, 6.485, 8.008], [2.261, 8.815, 11.652], [9.198, 5.096, 10.852], [3.582, 8.838, 17.369], [1.194, 2.421, 5.306], [0.856, 8.887, 6.522], [7.982, 4.293, 10.132], [4.861, 2.137, 6.638], [2.404, 6.354, 6.379], [0.125, 1.775, 7.631], [9.714, 9.03, 10.292], [1.341, 10.381, 6.085], [5.27, 7.155, 8.256], [6.27, 3.005, 6.65], [5.158, 4.375, 8.499], [0.019, 0.957, 11.599], [1.526, 1.185, 11.192], [5.871, 9.253, 13.295], [3.773, 2.955, 5.731], [7.704, 4.504, 8.534], [3.322, 6.739, 14.953], [6.96, 4.941, 13.767], [3.962, 6.274, 6.01], [1.108, 8.76, 8.12], [2.427, 7.948, 10.29], [6.443, 4.4, 7.503], [5.823, 9.786, 6.554], [7.312, 9.922, 5.965], [7.611, 0.061, 10.395], [1.628, 7.661, 5.784], [6.784, 5.84, 12.356], [7.161, 1.588, 10.802], [0.986, 2.712, 8.611], [5.941, 8.342, 9.111], [6.418, 5.698, 6.511], [5.719, 9.681, 8.182], [3.638, 3.699, 10.504], [0.962, 8.578, 12.562], [4.353, 1.982, 8.19], [0.433, 1.247, 6.128], [5.031, 0.62, 6.08], [8.786, 10.09, 6.518], [10.194, 1.828, 15.017], [5.373, 8.562, 10.613], [3.045, 4.31, 13.289], [1.553, 7.498, 9.022], [9.752, 8.802, 6.254], [9.444, 0.815, 5.666], [1.853, 4.984, 5.689], [2.638, 3.857, 11.794], [0.202, 5.133, 10.286], [5.172, 8.272, 12.214], [2.435, 10.366, 11.232], [2.233, 2.295, 12.205], [6.434, 0.264, 17.188], [5.736, 2.176, 10.279], [0.121, 3.906, 9.259], [8.699, 10.322, 8.133], [7.542, 8.159, 9.198], [5.367, 6.645, 12.39], [6.754, 4.866, 11.053], [0.368, 6.564, 9.6], [1.71, 1.843, 9.734], [2.088, 3.343, 7.623], [1.362, 4.804, 11.384], [8.455, 9.483, 9.454], [4.676, 3.065, 9.393], [8.226, 2.702, 10.317], [9.036, 8.56, 14.306], [5.295, 6.881, 6.654], [1.214, 7.788, 16.035], [7.657, 0.586, 23.656], [7.329, 9.336, 21.843], [7.93, 7.005, 14.713], [2.937, 2.374, 14.491], [0.439, 0.702, 20.0], [10.098, 0.591, 23.605], [4.8, 9.343, 21.646], [1.023, 9.478, 18.047], [10.122, 5.887, 19.52], [0.966, 4.086, 22.132], [2.406, 4.085, 23.658], [4.847, 7.591, 23.605], [8.802, 5.836, 23.232], [10.412, 1.213, 16.526], [7.657, 4.086, 23.66], [2.079, 2.336, 21.844], [4.676, 9.336, 19.476], [7.482, 7.536, 18.412], [6.019, 5.935, 17.963], [7.397, 3.796, 18.282], [3.495, 7.628, 19.658], [2.407, 0.585, 23.658], [1.016, 2.53, 18.302], [3.995, 0.796, 13.794], [5.777, 0.538, 20.112], [7.329, 2.338, 21.844], [3.551, 5.836, 23.233], [3.552, 9.335, 23.231], [6.216, 4.088, 22.133], [2.55, 4.227, 16.025], [4.667, 5.908, 19.478], [10.155, 9.326, 19.593], [2.079, 9.336, 21.843], [8.45, 5.491, 18.574], [6.031, 7.59, 19.986], [8.399, 7.583, 16.629], [6.062, 3.908, 19.826], [8.758, 2.563, 14.721], [3.496, 2.452, 17.791], [10.097, 0.401, 14.226], [6.026, 7.121, 15.288], [4.709, 2.162, 19.445], [0.966, 0.586, 22.132], [8.803, 2.337, 23.233], [10.098, 4.092, 23.602], [10.052, 2.343, 21.648], [0.884, 5.78, 17.875], [7.657, 7.586, 23.657], [0.967, 7.586, 22.13], [8.802, 9.336, 23.232], [2.406, 7.585, 23.656], [10.051, 9.346, 21.646], [10.05, 5.845, 21.646], [1.995, 0.895, 17.757], [3.389, 0.416, 19.256], [8.766, 9.594, 18.302], [2.122, 7.59, 18.053], [2.079, 5.835, 21.843], [2.264, 4.106, 18.155], [6.216, 7.586, 22.132], [2.456, 0.676, 15.823], [6.216, 0.586, 22.131], [6.224, 1.752, 17.915], [7.329, 5.836, 21.846], [10.098, 7.591, 23.602], [3.538, 4.146, 19.7], [3.552, 2.335, 23.234], [4.801, 2.342, 21.649], [4.847, 4.09, 23.604], [4.848, 0.588, 23.604], [4.8, 5.845, 21.648], [1.324, 5.78, 14.985], [8.906, 7.586, 19.801], [3.449, 5.907, 17.774], [9.762, 9.524, 16.229], [7.89, 6.99, 12.586], [6.145, 1.219, 14.29], [4.924, 5.297, 15.776], [4.824, 3.008, 14.926], [8.187, 4.165, 14.886], [5.193, 0.09, 16.102], [0.881, 7.579, 19.856], [3.564, 8.461, 12.582], [0.612, 4.134, 20.041], [9.37, 5.482, 14.905], [6.231, 9.388, 18.084], [8.821, 2.766, 19.005], [9.421, 9.7, 12.382], [7.133, 4.136, 16.284], [0.884, 2.828, 14.592], [3.687, 9.159, 15.155], [10.359, 2.427, 19.724], [7.634, 0.276, 16.094], [7.226, 1.44, 12.401]]}, "run_times": ["melt and quench of 2 cells with the learned potential PET-MAD, 64 runs (167 atoms): 3,600 to 5,682 s each on 4 vCPUs (AMD EPYC).", "r²SCAN relaxation, 127 runs (167 atoms): 162 to 1,112 s each on 16 vCPUs (AMD EPYC, Intel Xeon).", "HSE06 single point, 4 runs (167 atoms): 688 to 862 s each on 16 vCPUs (AMD EPYC, Intel Xeon)."]}